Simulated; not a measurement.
{"formula": "V5Se8", "space_group": "C2/m", "property": "band gap", "method": {"name": "HSE06, without phonons or spin–orbit coupling", "program": "dft", "known_error": "In our tests on 44 magnetic insulators of 3d metals, HSE06 missed the measured gap, mostly an edge of absorption, by 0.7 eV on average, and was usually too wide."}, "notes": ["The least direct gap is taken within one spin.", "HSE06's band edges were sought on its k-mesh, at points where the ground state's bands lie at or near their edges, and where its own levels pointed to a narrower gap. So a place that symmetry doesn't fix is usually taken from those bands, and is only rough.", "HSE06 can open a false gap in a magnetic chalcogenide, pnictide or intermetallic compound of V, Cr, Fe, Co or Ni that is really a metal, or make a real gap far too wide: in one of our tests three times the measured one.", "Coordinates of k are in the reciprocal axes of the conventional cell.", "The remaining notes are on the crystal's structure and ground state.", "r²SCAN can give a metal moments that are too large, or that the real one lacks, and can choose the wrong order.", "r²SCAN's large moments on V made several metals' volumes over 5% too large in our tests."], "caution": "The crystal's structure or ground state is in some doubt; see the notes after the results.", "values": {"band_gap_eV": 0.14, "gap_type": "indirect", "valence_top_at": "Γ", "conduction_bottom_at": "zone-boundary point k = (0, 0, 0.5)", "least_direct_gap_eV": 0.66, "least_direct_gap_at": "near k = (0, 0, 0.21)"}, "structure": {"cell": {"a": 11.834, "b": 7.285, "c": 8.411, "beta": 133.39}, "sites": [["V", "2a", 0, 0, 0], ["V", "4h", 0, 0.2844, 0.5], ["V", "4i", 0.2834, 0, 0.0444], ["Se", "4i", 0.0108, 0, 0.317], ["Se", "4i", 0.4362, 0, 0.6554], ["Se", "8j", 0.2096, 0.2473, 0.1675]], "relaxed_in": "r²SCAN", "starting_structure": "a calculated one from the Materials Project"}, "ground_state": {"method": "r²SCAN", "program": "dft", "energy_above_hull_meV_per_atom": 0, "band_gap_eV": 0.0, "magnetic_order": "ferromagnetic"}, "notes_on_the_results": {"notes": ["Both edges belong to the majority spin.", "The remaining notes are on the crystal's structure and ground state.", "The ground state's bands, in r²SCAN, touch or overlap only slightly, and that functional can close a real gap."]}, "run_times": {"this_property": ["HSE06 single point with band energies, 5 runs (13 atoms, 4×4×4 k-mesh, spin-polarised): from 1.8 min (bands at 1 k-point) to 2.5 min (bands at 11 k-points) on 16 vCPUs (AMD EPYC), summing to 11 min.", "PBEsol+U single point, 7 runs (13 atoms, 12 k-points, spin-polarised): 9 to 35 s each on 4 vCPUs (AMD EPYC), summing to 1.8 min.", "PBEsol+U search for the lowest filling of the orbitals (13 atoms, 12 k-points, spin-polarised, light settings): 3.8 min on 4 vCPUs (AMD EPYC).", "PBEsol+U single point (13 atoms, 12 k-points, spin-polarised): 1.9 min on 4 vCPUs (AMD EPYC).", "HSE06 single point with band energies (13 atoms, 4×4×4 k-mesh, bands at 4 k-points, spin-polarised): 21 min on 16 vCPUs (AMD EPYC).", "Together these used 9.0 vCPU-hours."]}}